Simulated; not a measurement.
{"formula": "MnS", "space_group": "F-43m", "property": "relaxed structure and ground state", "method": {"name": "PBE+D3", "program": "dft", "in_general": "The crystal is relaxed with density functional theory in a plane-wave PAW code, using PBE+D3, with spin. That is PBE, a GGA functional, with the D3(BJ) correction for dispersion forces. DFT starts from a learned potential's guess (PET-MAD or PET-OMat) where that lies near the starting structure, and from the starting structure too where the guess goes far. A few collinear magnetic orders are tried wherever a moment survives, and the relaxation keeps the starting symmetry unless such an order lowers it. All this is at 0 K, for perfectly ordered crystals, without zero-point energy, spin–orbit coupling or a Hubbard U."}, "caution": "Some of these results are doubtful; see the notes after them.", "structure": {"cell": {"a": 5.374}, "sites": [["Mn", "4a", 0, 0, 0], ["S", "4c", 0.25, 0.25, 0.25]], "relaxed_in": "PBE+D3", "starting_structure": "a measured one from the Crystallography Open Database", "before_relaxation": {"space_group": "F-43m", "cell": {"a": 5.6}, "sites": [["Mn", "4a", 0, 0, 0], ["S", "4c", 0.25, 0.25, 0.25]]}}, "values": {"volume_Å3_per_atom": 19.4, "density_g_per_cm3": 3.72, "formation_energy_eV_per_atom": -0.74, "band_gap_eV": 0.84, "least_direct_gap_eV": 1.13, "magnetic_order": "antiferromagnetic", "net_spin_moment_μB_per_formula_unit": 0.0, "largest_atomic_spin_moment_μB": 3.69}, "measured": ["Measured at an unlisted temperature: a = 5.600 Å (Wyckoff, Crystal Structures, volume 1, 1963; COD 9008854). The relaxed volume is 11.6% smaller."], "notes_on_the_results": {"notes": ["Relaxed MnS: space group F-43m, 2 atoms in the primitive cell, 19.40 Å³ per atom, 3.72 g/cm³", "Neighbours: Mn has 4 S at 2.33 Å [MnS₄ tetrahedron]. S has 4 Mn at 2.33 Å. The shortest Mn–Mn distance is 3.80 Å.", "Formation energy: −0.740 eV per atom, from antiferromagnetic γ-Mn (space group I4/mmm, not its usual form) and orthorhombic S₈ (space group Fddd).", "D3's coefficients for Mn aren't steady in this crystal. As its lengths go from 85% to 102%, their change moves D3's energy by 186 meV per atom, by the program s-dftd3. In our tests of HSE06+D3, crystals in which it moved by over 8 meV per atom typically came out 2% larger in volume than in r²SCAN+rVV10, and others 3% smaller. So this cell and its energy may be false.", "Magnetism: antiferromagnetic, with no net moment. Spins are opposed in 2/3 of the Mn–Mn pairs at 3.80 Å and in 1/3 at 5.37 Å. The moments within atomic spheres, whose radii are about 0.4 of each atom's shortest bond and so grow with it, are Mn ±3.69 μB.", "This is the lowest state found from six collinear starts. On the structure relaxed from parallel spins, rougher runs with fewer k-points give the states these energies in meV per Mn, by the share of Mn–Mn pairs that are opposed: this order (2/3 at 3.90 Å and 1/3 at 5.51 Å), −360; 2/3 at 3.90 Å and none at 5.51 Å, −352; 7/12 at 3.90 Å and half at 5.51 Å, −320; half at 3.90 Å and all at 5.51 Å, −273; parallel, 0. With each relaxed and with the full k-points, this state lies 400 meV per Mn below parallel spins. The list leaves out further states, from −191 up. In the list, the state at 0 is a metal.", "This order strains the crystal by up to 1.3%, which is averaged out in the structure above.", "Band gap (PBE+D3): 0.84 eV, indirect. The least direct gap is 1.13 eV. That is in the zone of the magnetic cell, which is 4 times as large as the crystal's primitive cell and folds its bands."], "on_the_method": {"caveats": ["D3's coefficients for Mn aren't steady in this crystal. As its lengths go from 85% to 102%, their change moves D3's energy by 186 meV per atom, by the program s-dftd3. In our tests of HSE06+D3, crystals in which it moved by over 8 meV per atom typically came out 2% larger in volume than in r²SCAN+rVV10, and others 3% smaller. So this cell and its energy may be false.", "D3's coefficients change steeply with this crystal's size, which may have given it a false cell, energy, modulus or magnetic order."]}}, "run_times": {"this_calculation": ["PBE+D3 single point, 10 runs (spin-polarised): from 1 s (2 atoms, 6×6×6 k-mesh) to 18 s (8 atoms, 432 k-points, light settings) on 4 vCPUs, summing to 69 s.", "PBE+D3 single point (8 atoms, 432 k-points, spin-polarised, light settings): 14 s on 16 vCPUs (AMD EPYC).", "PBE+D3 relaxation, 6 runs (spin-polarised): from 7 s (8 atoms, 147 k-points, 2 steps) to 53 s (2 atoms, 17×17×17 k-mesh, 5 steps) on 4 vCPUs, summing to 2.0 min.", "PBE+D3 single point with band energies, 3 runs (8 atoms, 256 k-points, spin-polarised): from 7 s (bands at 7 k-points) to 19 s (bands at 91 k-points) on 4 vCPUs (AMD EPYC), summing to 35 s.", "s-dftd3, D3 dispersion energies at several volumes (2 atoms): 1 s on 4 vCPUs (Intel Xeon).", "Together these used 19 vCPU-minutes."]}}